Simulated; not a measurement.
{"formula": "MgSiAs2", "space_group": "I-42d", "property": "Seebeck coefficient against doping and temperature", "of": {"carriers": "holes"}, "method": {"name": "Boltzmann equation at a constant relaxation time, on HSE06's bands with spin–orbit coupling, as our own script fitted them to its levels and r²SCAN's", "program": "The DFT code and BoltzTraP2 26.3.1", "known_error": "In our only tests with gaps over 1 eV in r²SCAN, on three oxides and TiCoSb, whose gaps reach 2.2 eV, it fell short of all 14 measured coefficients, typically by a third."}, "notes": ["BoltzTraP2 interpolated the bands from 173 k-points that symmetry leaves distinct, and misses further points near the edges by about 2 meV.", "Each mass is that of one parabolic band with as many holes and the same conductivity or Seebeck coefficient.", "The values without an axis are for grains of all orientations side by side.", "While one sign of carrier conducts, the coefficient depends on how the relaxation time changes with energy, and not on its length. The second set of values has scattering in proportion to the density of states, which in doped crystals missed measurements by more, nearly always falling short, and sometimes had the wrong sign.", "Doping only moves the Fermi level in the static crystal's bands, which is crude at 10²¹ per cm³. Phonon drag and polarons are left out, and whether the crystal can be so doped or so heated isn't calculated.", "The remaining notes are on the crystal's structure and ground state.", "The gap in r²SCAN is typically 20 to 30% too narrow, by our tests."], "caution": "Some of these results are doubtful; see the notes after them.", "values": {"net_doping_per_cm3": [1e+18, 1e+19, 1e+20, 1e+21], "seebeck_coefficient_microvolt_per_K": {"300 K": [370, 196, 109, 60], "600 K": [550, 360, 211, 107], "900 K": [664, 468, 287, 142]}, "seebeck_coefficient_with_scattering_by_density_of_states_microvolt_per_K": {"300 K": [284, 105, 14, -1], "600 K": [405, 214, 65, 8], "900 K": [499, 304, 128, 26]}, "seebeck_coefficient_by_axis_microvolt_per_K": {"a": {"300 K": [391, 217, 119, 60], "600 K": [571, 379, 220, 107], "900 K": [674, 478, 293, 142]}, "c": {"300 K": [350, 173, 93, 60], "600 K": [520, 331, 194, 107], "900 K": [645, 450, 276, 142]}}, "conductivity_over_relaxation_time_1e18_per_ohm_m_s": {"300 K": [0.073, 0.67, 4.9, 38], "600 K": [0.053, 0.51, 4.5, 34], "900 K": [0.04, 0.4, 3.7, 29]}, "conductivity_over_relaxation_time_by_axis_1e18_per_ohm_m_s": {"a": {"300 K": [0.054, 0.52, 4.7, 38], "600 K": [0.046, 0.46, 4.3, 34], "900 K": [0.038, 0.38, 3.6, 29]}, "c": {"300 K": [0.11, 0.97, 5.4, 38], "600 K": [0.065, 0.62, 4.8, 34], "900 K": [0.044, 0.44, 3.9, 29]}}, "undoped_seebeck_coefficient_microvolt_per_K": {"900 K": -294}, "undoped_seebeck_coefficient_with_scattering_by_density_of_states_microvolt_per_K": {"900 K": -684}, "undoped_seebeck_coefficient_by_axis_microvolt_per_K": {"a": {"900 K": -329}, "c": {"900 K": -226}}, "undoped_conductivity_over_relaxation_time_1e18_per_ohm_m_s": {"900 K": 6.6e-05}, "undoped_conductivity_over_relaxation_time_by_axis_1e18_per_ohm_m_s": {"a": {"900 K": 6.6e-05}, "c": {"900 K": 6.7e-05}}, "undoped_carriers_of_each_sign_per_cm3": {"900 K": 590000000000000.0}, "fermi_level_below_the_valence_band_top_eV": {"300 K": [-0.04, 0.03, 0.14, 0.32], "600 K": [-0.17, -0.05, 0.09, 0.29], "900 K": [-0.35, -0.17, 0.02, 0.25]}, "conductivity_mass_in_electron_masses": {"300 K": [0.38, 0.42, 0.57, 0.75], "600 K": [0.54, 0.55, 0.63, 0.84], "900 K": [0.71, 0.71, 0.76, 0.97]}, "seebeck_mass_in_electron_masses": {"300 K": [0.38, 0.43, 0.86, 2.0], "600 K": [0.77, 0.82, 1.1, 2.0], "900 K": [1.2, 1.3, 1.4, 1.9]}, "highest_power_factor_over_relaxation_time_1e10_W_per_m_K2_s": {"300 K": 13, "600 K": 39, "900 K": 58}, "doping_at_that_power_factor_per_cm3": {"300 K": 1e+21, "600 K": 1e+21, "900 K": 1e+21}, "seebeck_coefficient_at_that_power_factor_microvolt_per_K": {"300 K": 60, "600 K": 109, "900 K": 144}, "with_a_coefficient_of_at_least_100_microvolt_per_K": {"highest_power_factor_over_relaxation_time_1e10_W_per_m_K2_s": {"300 K": 7.4}, "doping_at_that_power_factor_per_cm3": {"300 K": 2e+20}, "seebeck_coefficient_at_that_power_factor_microvolt_per_K": {"300 K": 100}}, "gap_of_these_bands_eV": 1.76}, "structure": {"cell": {"a": 5.917, "c": 10.686}, "sites": [["Mg", "4a", 0, 0, 0], ["Si", "4b", 0, 0, 0.5], ["As", "8d", 0.2865, 0.25, 0.125]], "relaxed_in": "r²SCAN", "starting_structure": "a calculated one from the Materials Project"}, "ground_state": {"method": "r²SCAN", "program": "dft", "energy_above_hull_meV_per_atom": 0, "magnetic_order": "none"}, "notes_on_the_results": {"notes": ["The bands are r²SCAN's, corrected by a fit to HSE06's own levels at 40 k-points. Near the edges the fit misses a point that is left out of it by about 1 meV, on average.", "The bands have a gap of 1.76 eV, against a gap of 1.48 eV in r²SCAN with spin–orbit coupling.", "Within 0.3 eV of their top, the valence bands have maxima at Γ (one valley) and at Γ (one valley, 0.25 eV lower).", "The undoped values hang on the gap, and the coefficient above all on the assumption that electrons and holes have the same relaxation time. At 900 K they hold only for a perfect crystal, since a real one's defects can outnumber so few carriers. At 900 K the coefficient can be tens of μV/K off, since the sums count no state over 18 kT from the Fermi level. At 300 and 600 K the gap is too wide for the sums to give them.", "The highest power factor is sought among the dopings of 10¹⁷ to 10²¹ per cm³ that give the coefficient the carriers' own sign, and leave the Fermi level within 0.5 eV of the gap. At 300 K it is still rising at one of those limits. At 300 K its coefficient is under 100 μV/K in size, so the carriers' own conduction of heat would leave a poor thermoelectric."]}, "run_times": {"this_property": ["r²SCAN+SOC single point with band energies, 3 runs (8 atoms, 75 k-points): from 25 s (bands at 27 k-points) to 56 s (bands at 96 k-points) on 16 vCPUs (AMD EPYC), summing to 1.8 min.", "r²SCAN+SOC single point with band energies, 2 runs (8 atoms, 75 k-points): 23 s (bands at 6 k-points) and 24 s (bands at 3 k-points) on 4 vCPUs (AMD EPYC).", "Gaussian-process model of a hybrid's correction to the bands, 3 runs: 1 s each on 4 vCPUs (Intel Xeon), summing to 3 s.", "HSE06+SOC single point with band energies, 2 runs (8 atoms, 3×3×3 k-mesh, light settings): 2.5 min (bands at 15 k-points) and 3.6 min (bands at 19 k-points) on 16 vCPUs (AMD EPYC).", "BoltzTraP2, band interpolation and Boltzmann transport (8 atoms, 16 bands, 173 irreducible k-points): 10 s on 4 vCPUs (Intel Xeon).", "BoltzTraP2, band interpolation and search for valleys (8 atoms, 16 bands, 173 irreducible k-points): 8 s on 4 vCPUs (Intel Xeon).", "Together these used 2.2 vCPU-hours."]}}